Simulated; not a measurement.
{"formula": "K3MnBr5", "space_group": "I4/mcm", "property": "relaxed structure and formation energy", "method": {"name": "r²SCAN+U+rVV10 (U = 1.7 eV on Mn)", "program": "dft", "known_error": "On oxides and halides with a U in our tests, it missed measured formation enthalpies by 0.03 eV per atom and volumes by 2% on average. Its competing phases and elements may have used any of our builds. Put on one zero, their energies agreed within 0.13 meV per atom in nine of ten, but about one magnetic run in fifty ended in another state."}, "notes": ["A learned potential took the relaxation's first steps, and DFT finished it. No distortion of lower symmetry was looked for, except any that an order of spins or orbitals brings, so the crystal may be unstable against one.", "The hull is built from a list of measured and predicted phases of these elements, in the same method. Most of those were relaxed by a learned potential and then loosely by DFT, which in a few left the potential's cell as it was.", "The energies of the metals with a U, and of O₂, F₂ and Cl₂, each have a shift that is fitted to measured formation enthalpies.", "A label such as K1 counts that element's sites, in the structure's order.", "The formation energy is relative to bcc K, Mn's fitted energy and solid Br₂.", "Our list of phases has no other structure of this formula, so none was compared.", "In our tests on five chlorides and bromides, the gap in r²SCAN with a U was up to 1.5 eV too narrow.", "r²SCAN+U+rVV10 can choose the wrong magnetic order, or give one to a crystal that really has none."], "structure": {"cell": {"a": 8.697, "c": 15.09}, "sites": [["K", "4a", 0, 0, 0.25], ["K", "8h", 0.1541, 0.6541, 0], ["Mn", "4b", 0, 0.5, 0.25], ["Br", "4c", 0, 0, 0], ["Br", "16l", 0.1575, 0.6575, 0.3533]], "relaxed_in": "r²SCAN+U+rVV10 (U = 1.7 eV on Mn)", "before_relaxation": {"source": "a calculated one from the Alexandria database", "space_group": "I4/mcm", "cell": {"a": 9.093, "c": 15.126}, "sites": [["K", "4a", 0, 0, 0.25], ["K", "8h", 0.1605, 0.6605, 0], ["Mn", "4b", 0, 0.5, 0.25], ["Br", "4c", 0, 0, 0], ["Br", "16l", 0.1508, 0.6508, 0.3523]]}}, "values": {"formation_energy_eV_per_atom": -1.72, "energy_above_hull_meV_per_atom": 33, "band_gap_eV": 4.12, "gap_is_direct": false, "least_direct_gap_eV": 4.24, "density_g_per_cm3": 3.33, "volume_Å3_per_atom": 31.7, "magnetic_order": "antiferromagnetic", "kind_of_order_is_decided_in_this_method": true, "net_moment_μB_per_formula_unit": 0.0, "dimensions_of_bonding": 3, "is_polar": false, "nearest_neighbours_Å": {"Mn–Br": 2.49, "K–Br": 3.2}, "neighbours": {"K1": "10 Br (8 at 3.63 and 2 at 3.77 Å)", "K2": "8 Br (2 at 3.20, 2 at 3.29 and 4 at 3.50 Å)", "Mn": "4 Br at 2.49 Å [MnBr₄ tetrahedron, angles 102 to 113°]", "Br1": "6 K (4 at 3.29 and 2 at 3.77 Å)", "Br2": "1 Mn at 2.49 Å and 5 K (1 at 3.20, 2 at 3.50 and 2 at 3.63 Å)"}, "shortest_distances_of_other_pairs_Å": {"K–K": 3.79}, "lowest_mixture_of_other_formulas": [{"formula": "K4MnBr6", "space_group": "R-3c", "share_of_atoms": 0.815, "formation_energy_eV_per_atom": -1.795, "structure_is_from": "the Materials Project"}, {"formula": "KMnBr3", "space_group": "Pnma", "share_of_atoms": 0.185, "formation_energy_eV_per_atom": -1.572, "structure_is_from": "the Materials Project"}], "energy_above_that_mixture_meV_per_atom": 33}, "notes_on_the_results": {"notes": ["Occupations of the d shells' natural orbitals, out of 1 for each spin, with U = 1.7 eV on Mn: Mn, majority 1.00 × 3, 0.99 × 2 and minority 0.08 × 2, 0.07, 0.04 × 2.", "The band gap is indirect, from the zone-boundary point k = (0, 0, 1) to Γ. The least direct gap lies at the zone-boundary point k = (0, 0, 1). Here k is in the reciprocal axes of the conventional cell."]}, "run_times": {"relaxation_and_ground_state": ["The learned potential PET-OMat, first guess at the structure, which DFT may not use (18 atoms): 11 s on 4 vCPUs (AMD EPYC).", "r²SCAN+U+rVV10 single point, 4 runs (18 atoms, spin-polarised): from 23 s (16 k-points) to 28 s (32 k-points, light settings) on 4 vCPUs (Intel Xeon), summing to 1.7 min.", "r²SCAN+U+rVV10 single point, 7 runs (spin-polarised): from 13 s to 39 s (both of those: 36 atoms, 8 k-points, light settings) on 16 vCPUs (Intel Xeon), summing to 2.4 min.", "r²SCAN+U+rVV10 relaxation (18 atoms, 16 k-points, spin-polarised, 6 steps): 22 s on 16 vCPUs (Intel Xeon).", "r²SCAN+U+rVV10 single point with band energies, 2 runs (18 atoms, 75 k-points, spin-polarised): 41 s (bands at 13 k-points) and 55 s (bands at 38 k-points) on 16 vCPUs (Intel Xeon).", "Together these used 77 vCPU-minutes."]}}